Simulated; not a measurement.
{"formula": "BaTi6O12", "space_group": "C2/m", "property": "orbital make-up of the electronic states", "method": {"name": "r²SCAN+U (U = 1.4 eV on Ti), with Löwdin's projections of the states", "program": "our DFT code", "known_error": "In our tests on eleven compounds of Cr to Ni, VASP's U, which acts on other orbitals than our DFT code's, gave the d states 1 to 9 points more of the valence edge, in one made the lowest empty state another band's, and moved the d states' centre up by up to 0.4 eV and the anion's p down by up to 0.6 in the five where those were compared, while another choice of orbitals often changes a share by 10 to 60% of itself."}, "notes": ["Our DFT code projects the states on free atoms' orbitals, made orthogonal by Löwdin's method, and our own script averages over energy, so counts and shares are approximate.", "A shell's centre is the mean energy of the middle 80% of its filled states, over all its element's atoms, and its marks are the means around their 10% and 90% points. Its count includes its share of the bonds, so a formally empty shell has one too.", "What a shell has below the lowest energy that is counted, as in the 2s bands of N, O and F, is left out, so its count can be short.", "Energies are from the valence-band top, and states are counted down to −12 eV, or −17 for Ba 5p. A shell may have gaps between its marks, so its centre is a mean and needn't be a level. Weight in a distant band can pull a mark far out, and the centre too.", "The U lowers the filled states of the shell that it acts on and raises the empty ones, so these figures depend on its size.", "The shares of the highest filled and the lowest empty state are means over any states that are degenerate with them. Those within 0.3 eV can differ, since a flatter band nearby can outweigh that state.", "The rest of the states lies in shells that aren't named, such as most elements' outer s, or in no orbital, as between the atoms. Most metals' empty p shells aren't projected on, so their neighbours' counts and shares take in part of that weight.", "The empty d shell of Ba is projected on for the shares, and not for the counts.", "The d shell of Ba is wide enough to take in part of the neighbours' states, so its weight in the filled states can be too high.", "These states are calculated without spin–orbit coupling, which would split Ba 5p.", "The remaining notes are on the crystal's structure and ground state.", "r²SCAN+U can choose the wrong magnetic order, or give one to a crystal that really has none.", "A U can give moments to a compound with one d electron that really has none, as it does the metal SrVO₃, and VO₂, whose ions really pair."], "caution": "The crystal's structure or ground state is in some doubt; see the notes after the results.", "structure": {"cell": {"a": 14.219, "b": 8.905, "c": 9.98, "beta": 133.34}, "sites": [["Ba", "4g", 0, 0.2232, 0], ["Ti", "4i", 0.1632, 0, 0.8194], ["Ti", "4i", 0.3518, 0, 0.5215], ["Ti", "8j", 0.1459, 0.1602, 0.4775], ["Ti", "8j", 0.1638, 0.3398, 0.8151], ["O", "4i", 0.1498, 0, 0.6159], ["O", "4i", 0.1579, 0, 0.3468], ["O", "4i", 0.1977, 0, 0.0514], ["O", "4i", 0.464, 0, 0.2843], ["O", "8j", 0.0402, 0.1669, 0.7252], ["O", "8j", 0.1554, 0.3345, 0.6151], ["O", "8j", 0.1621, 0.3373, 0.3589], ["O", "8j", 0.2076, 0.3379, 0.0552]], "relaxed_in": "r²SCAN+U (U = 1.4 eV on Ti)", "starting_structure": "a calculated one from the Materials Project"}, "values": {"filled_shells": {"Ba 5p": {"electrons_per_atom": 5.9, "centre_eV": -13.66, "lower_mark_eV": -14.0, "upper_mark_eV": -13.6}, "Ti 3d": {"electrons_per_atom": 1.9, "centre_eV": -5.28, "lower_mark_eV": -6.9, "upper_mark_eV": -0.9}, "O 2p": {"electrons_per_atom": 5.0, "centre_eV": -5.03, "lower_mark_eV": -6.8, "upper_mark_eV": -3.4}}, "shares_within_0.3_eV_of_the_valence_band_top_percent": {"Ti 3d": 84, "O 2p": 13, "Ba 5d": 1, "the rest": 2}, "shares_within_0.3_eV_of_the_conduction_band_bottom_percent": {"Ti 3d": 88, "O 2p": 10, "Ba 5d": 1, "the rest": 2}, "shares_of_the_highest_filled_state_percent": {"Ti 3d": 81, "O 2p": 16, "Ba 5d": 1, "the rest": 2}, "shares_of_the_lowest_empty_state_percent": {"Ti 3d": 92, "O 2p": 6, "the rest": 2}, "other_spins_edge_below_the_valence_band_top_eV": 2.88, "other_spins_edge_above_the_conduction_band_bottom_eV": 0.18, "top_and_bottom_have_opposite_spins": false}, "ground_state": {"method": "r²SCAN+U", "program": "our DFT code", "energy_above_hull_meV_per_atom": 0, "magnetic_order": "ferromagnetic", "kind_of_order_is_decided_in_this_method": false}, "notes_on_the_results": {"notes": ["The highest energy at which Ba 5p holds most of the states is −13.58 eV, and the next band begins 5.95 eV above that.", "The remaining notes are on the crystal's structure and ground state.", "The magnetic order is undecided, since the lowest states are too close to rank with confidence."]}, "run_times": {"this_property": ["Our DFT code, r²SCAN+U single point with density of states, 2 runs (38 atoms, 5×5×5 k-mesh, 9×9×9 k-mesh for the density of states, spin-polarised): 6.7 to 6.8 min each on 16 vCPUs (AMD EPYC).", "Of these, the runs added for the analysis of the shells (methods run: r²SCAN+U) used 1.8 vCPU-hours.", "Of these, the runs added for the analysis of the band edges (methods run: r²SCAN+U) used 1.8 vCPU-hours.", "A calculation may also rest on runs that weren't added for it."]}}